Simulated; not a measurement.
{"formula": "Cs2Hg2P2Se6", "space_group": "C2/m", "property": "relaxed structure and formation energy", "method": {"name": "r²SCAN+rVV10", "program": "dft"}, "notes": ["The values with spin–orbit coupling rest on a further run, with no atom moved. All the others leave it out.", "The hull is built from a list of measured and predicted phases of these elements, in the same method. Most of those were relaxed by a learned potential and then loosely by DFT, which in a few left the potential's cell as it was.", "A label such as Se1 counts that element's sites, in the structure's order.", "Our list of phases has no other structure of this formula, so none was compared.", "Without spin–orbit coupling, a narrow gap in r²SCAN+rVV10 of a compound of Sb, Te, Hg or Tl can be too wide as well as too narrow."], "values": {"formation_energy_eV_per_atom": -0.563, "energy_above_hull_meV_per_atom": 73, "cohesive_energy_eV_per_atom": 2.76, "band_gap_eV": 0.9, "gap_is_direct": true, "least_direct_gap_eV": 0.9, "density_g_per_cm3": 5.26, "volume_Å3_per_atom": 31.64, "magnetic_order": "none", "formation_energy_with_spin_orbit_eV_per_atom": -0.565, "band_gap_with_spin_orbit_eV": 0.92, "least_direct_gap_with_spin_orbit_eV": 0.92, "dimensions_of_bonding": 3, "is_polar": false, "nearest_neighbours_Å": {"P–Se": 2.16, "Hg–Se": 2.67, "Cs–Se": 3.64}, "neighbours": {"Cs": "9 Se at 3.64 to 4.12 Å and 2 Hg at 4.13 Å", "Hg": "2 Se at 2.67 Å and 1 Hg at 2.70 Å [2 more Se at 3.42 Å]", "P": "3 Se (1 at 2.16 and 2 at 2.21 Å) and 1 P at 2.29 Å", "Se1": "1 P at 2.16 Å and 3 Cs (1 at 3.70 and 2 at 4.12 Å)", "Se2": "1 P at 2.21 Å, 1 Hg at 2.67 Å (P–Se–Hg 115°) and 3 Cs (1 at 3.64, 1 at 3.76 and 1 at 3.78 Å)"}, "shortest_distances_of_other_pairs_Å": {"Cs–P": 4.42}, "lowest_mixture_of_other_formulas": [{"formula": "Cs2HgP2Se6", "space_group": "P-1", "share_of_atoms": 0.688, "formation_energy_eV_per_atom": -0.689, "structure_is_by_analogy": true}, {"formula": "Cs2Hg6Se7", "space_group": "P4_2nm", "share_of_atoms": 0.208, "formation_energy_eV_per_atom": -0.554, "structure_is_by_analogy": true}, {"formula": "Cs2Hg3Se4", "space_group": "Ibam", "share_of_atoms": 0.062, "formation_energy_eV_per_atom": -0.754, "structure_is_from": "the Materials Project"}, {"formula": "P", "share_of_atoms": 0.042}], "energy_above_that_mixture_meV_per_atom": 73}, "structure": {"cell": {"a": 12.267, "b": 8.164, "c": 8.379, "beta": 115.17}, "sites": [["Cs", "4i", 0.1889, 0, 0.7247], ["Hg", "4g", 0, 0.1652, 0], ["P", "4i", 0.4763, 0, 0.3521], ["Se", "4i", 0.2822, 0, 0.2062], ["Se", "8j", 0.0714, 0.2773, 0.3281]], "relaxed_in": "r²SCAN+rVV10", "before_relaxation": {"source": "a calculated one from the Alexandria database", "space_group": "C2/m", "cell": {"a": 12.7, "b": 8.392, "c": 8.58, "beta": 115.88}, "sites": [["Cs", "4i", 0.1959, 0, 0.7223], ["Hg", "4g", 0, 0.1652, 0], ["P", "4i", 0.4721, 0, 0.3507], ["Se", "4i", 0.2816, 0, 0.2102], ["Se", "8j", 0.063, 0.2798, 0.3242]]}}, "notes_on_the_results": {"notes": ["DFT reaches this structure both by itself and after a learned potential has taken the relaxation's first steps. No distortion of lower symmetry was looked for, except any that an order of spins or orbitals brings, so the crystal may be unstable against one.", "The formation energy is relative to bcc Cs, solid Hg, black P (measured enthalpies usually start from red P or else from white P, which lies higher) and trigonal Se.", "No moments survive from a start with parallel spins.", "The band gap is direct, at a point near k = (0.07, 0.51, −0.5). Here k is in the reciprocal axes of the conventional cell."], "on_the_method": {"known_error": "On compounds with a large volume per atom in our tests, it missed measured formation enthalpies by 0.06 eV per atom and volumes by 1.7% on average. Its competing phases and elements may have used any of our builds. Put on one zero, their energies agreed within 0.13 meV per atom in nine of ten, but about one magnetic run in fifty ended in another state."}}, "run_times": {"relaxation_and_ground_state": ["The learned potential PET-MAD, first guess at the structure, which DFT may not use (12 atoms): 15 s on 4 vCPUs (AMD EPYC).", "r²SCAN+rVV10 single point, 3 runs (12 atoms): from 11 s (18 k-points) to 30 s (24 k-points, spin-polarised) on 4 vCPUs (Intel Xeon), summing to 65 s.", "r²SCAN+rVV10 single point (12 atoms, 100 k-points): 8 s on 16 vCPUs (Intel Xeon).", "r²SCAN+rVV10 relaxation, 3 runs (12 atoms, 24 k-points): from 8 s (8 steps) to 12 s (7 steps) on 16 vCPUs, summing to 28 s.", "r²SCAN+rVV10 single point with band energies, 2 runs (12 atoms, 24 k-points): 12 s (bands at 61 k-points) and 14 s (bands at 45 k-points) on 16 vCPUs (Intel Xeon).", "r²SCAN+rVV10 single point with band energies (12 atoms, 24 k-points, bands at 23 k-points): 19 s on 4 vCPUs (Intel Xeon).", "r²SCAN+rVV10+SOC single point with band energies (12 atoms, 18 k-points, bands at 9 k-points): 21 s on 16 vCPUs (Intel Xeon).", "Together these used 29 vCPU-minutes."]}}